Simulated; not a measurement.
{"material": "amorphous C₇₅H₁₅Si₁₀ at 2.399 g/cm³", "nominal_atomic_percent": {"C": 75.0, "H": 15.0, "Si": 10.0}, "how_its_cells_were_made": "Learned potentials (NEPs) cooled 6 melts of about 111 atoms (starting temperature 4000 K) at 140 K/ps, at the stated density. Of several coolings of each, the amorphous one of lowest energy was annealed by the learned potential PET-MAD. The amorphous ones were 4 from NEP89. VASP, in r²SCAN+rVV10 without spin, then relaxed each glass's atoms at 0 K. Springs hindered gas molecules from forming while it was hot. The density is an input. So fast a quench leaves far more dangling bonds than a real film has, and the composition may really crystallise or unmix.", "cells": 4, "density": {"method": "It's an input.", "g_per_cm3": 2.4}, "pressure": {"method": "The static pressure at that density, in r²SCAN+rVV10 by our DFT code.", "known_error": "It was within 1.5 GPa of VASP's in 19 films. It depends on the quench, and isn't a prediction of a deposited film's stress.", "gpa": 3.2}, "thermal_conductivity": {"method": "Calculated by the harmonic theory of Allen and Feldman, in r²SCAN+rVV10 without spin, by our plane-wave PAW DFT code. That relaxed each cell's atoms again at its volume, to 0.003 eV/Å, and found its force constants by perturbation theory, at 500 eV and the k-point (¼, ¼, ¼). They were interpolated to 4×4×4 wavevectors. The long-ranged forces of the Born charges are left out in every cell, where the filled and empty levels at that k-point, which may be a defect's, lie within 0.5 eV, and the levels there are smeared by 0.05 eV. A mode's diffusivity sums its couplings to the others by the heat flux, and we gave that sum's delta function a Gaussian's standard deviation of 2.4 to 2.5 meV, which is four spacings of the lower half of the modes. The modes have Bose–Einstein statistics, and the structure is frozen at every temperature. Anharmonicity, the long free paths of sound waves, any electrons' heat and a film's interfaces are left out.", "known_error": "It failed its check, and can read far too low. For 17 films of silicon nitride, silicon and carbon at room temperature, it gave a median 0.7 of the measured value, and 0.4 to 1.0 for eight in ten. It told them apart no better than one constant does. Hydrogenated silicon came out at a third of the measured value, and a bulk diamond-like carbon at under a tenth. Three carbon films read 0.8 to 1.5 at room temperature, and 0.4 to 0.9 at 100 K.", "numerical_tests": "In tests on ten networks' cells, more k-points moved the value at 300 K by 1% or less, and the Born charges' forces by up to 3%. Twice the atoms raised silicon's by 11%. VASP's force constants, with our own sum, agreed within about 1% in one cell.", "cautions": ["Some of these results are doubtful; see the notes after them."], "at_300_k_w_per_m_k": 1.27, "its_standard_error_over_the_cells": 0.04, "by_cell_at_300_k_w_per_m_k": {"1": 1.29, "2": 1.19, "3": 1.39, "4": 1.22}, "thermal_diffusivity_at_300_k_mm2_per_s": 0.673, "by_temperature_w_per_m_k": {"100 K": 0.405, "150 K": 0.68, "200 K": 0.92, "250 K": 1.12, "300 K": 1.27, "400 K": 1.5, "500 K": 1.64, "600 K": 1.74}, "notes_on_the_results": {"cautions": ["In every cell, halving or doubling the Gaussian changes the value at 100 K by 17 to 20%."]}}, "minimum_thermal_conductivity": {"method": "Cahill and Pohl's formula, for comparison, with the speeds of sound from Voigt's averages of VASP's r²SCAN+rVV10 elastic constants. For those a learned potential proposed how the ions follow a strain.", "known_error": "For 17 films, the value at 300 K was a median 0.75 of the measured one, and 0.55 to 1.5 for eight in ten. It told them apart no better than one constant does.", "longitudinal_and_transverse_speeds_km_per_s": [11.1, 6.47], "at_300_k_w_per_m_k": 1.8, "at_high_temperature_w_per_m_k": 3.3}, "thermodynamics": {"method": "Our harmonic sums over the same r²SCAN+rVV10 modes of our DFT code, at constant volume.", "known_error": "They weren't checked against measurements. They leave out anharmonicity, expansion, the glass transition and the configurational entropy.", "heat_capacity_j_per_g_k": {"100 K": 0.147, "150 K": 0.302, "200 K": 0.468, "250 K": 0.633, "300 K": 0.789, "400 K": 1.06, "500 K": 1.26, "600 K": 1.42}, "vibrational_entropy_at_300_k_j_per_k_and_mole_of_atoms": 6.16, "zero_point_energy_mev_per_atom": 173.0}, "vibrations": {"method": "Our sums over the same harmonic r²SCAN+rVV10 modes and Allen–Feldman diffusivities of our DFT code, with the cells pooled. A participation ratio is 1 where all atoms share a mode's energy equally.", "known_error": "They weren't checked against measurements. In four cells of various glasses, VASP's wavenumbers agreed within about 5 cm⁻¹ (root mean square). So small a cell describes the lowest band poorly, and overstates a localised mode's participation ratio.", "columns": ["per cent of the modes", "their mean diffusivity in mm²/s", "per cent of the conductivity at 300 K", "their mean participation ratio at Γ"], "by_wavenumber_per_cm": {"0 to 200": [4.1, 1.533, 23.6, 0.33], "200 to 400": [13.3, 0.832, 36.4, 0.33], "400 to 600": [15.2, 0.609, 23.0, 0.4], "600 to 800": [16.3, 0.425, 11.7, 0.41], "800 to 1000": [13.1, 0.279, 3.8, 0.28], "1000 to 1200": [12.0, 0.165, 1.2, 0.2], "1200 to 1400": [12.1, 0.09, 0.4, 0.17], "1400 to 1600": [7.6, 0.038, 0.1, 0.08], "1600 to 1800": [1.4, 0.015, 0.0, 0.06], "2200 to 2400": [0.2, 0.0, 0.0, 0.01], "2800 to 3000": [0.7, 0.0, 0.0, 0.01], "3000 to 3200": [3.4, 0.001, 0.0, 0.01], "3200 to 3400": [0.8, 0.0, 0.0, 0.01]}}, "notes_on_the_results": {"remarks": ["2 of the 6 melts ended with crystallites or stacked layers, and are left out."]}, "run_times": ["r²SCAN+rVV10 relaxation, perturbation theory and Allen–Feldman sums in our DFT code, 4 runs (109 to 114 atoms): 372 to 495 s each on 16 vCPUs (AMD EPYC)."]}